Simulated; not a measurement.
{"formula": "Sr2IrPt3Al4", "space_group": "P-4m2", "property": "relaxed structure and formation energy", "method": {"name": "r²SCAN", "program": "our DFT code", "known_error": "On alloys and other crystals with few anions or none in our tests, it missed measured formation enthalpies by 0.05 eV per atom and volumes by 1.5% on average. Its competing phases and elements may have used any of our builds. Put on one zero, their energies agreed within 0.13 meV per atom in nine of ten, but about one magnetic run in fifty ended in another state."}, "notes": ["A learned potential took the relaxation's first steps, and DFT finished it. No distortion of lower symmetry was looked for, except any that an order of spins or orbitals brings, so the crystal may be unstable against one.", "The values with spin–orbit coupling rest on a further run, with no atom moved. All the others leave it out. In our tests on six compounds, our DFT code and VASP differed by 0.01 eV per atom on average in the coupling's effect on the formation energy.", "The hull is built from a list of measured and predicted phases of these elements, in the same method. Most of those were relaxed by a learned potential and then loosely by DFT, which in a few left the potential's cell as it was.", "In our tests the cohesive energies of 22 transition metals missed by 0.4 eV per atom on average, and a compound carries its elements' errors in proportion.", "The states at the Fermi level are averaged over about 0.1 eV.", "A label such as Pt1 counts that element's sites, in the structure's order.", "The formation energy is relative to fcc Sr (ferromagnetic in r²SCAN, unlike the real metal; the moments lower that metal by about 8 meV per Sr atom), fcc Ir, fcc Pt and fcc Al.", "Our list of phases has no other structure of this formula, so none was compared."], "structure": {"cell": {"a": 4.316, "c": 10.407}, "sites": [["Sr", "2g", 0, 0.5, 0.2433], ["Ir", "1a", 0, 0, 0], ["Pt", "1b", 0.5, 0.5, 0], ["Pt", "2g", 0, 0.5, 0.6304], ["Al", "1c", 0.5, 0.5, 0.5], ["Al", "1d", 0, 0, 0.5], ["Al", "2g", 0, 0.5, 0.8792]], "relaxed_in": "r²SCAN", "before_relaxation": {"source": "a calculated one from the Alexandria database", "space_group": "P-4m2", "cell": {"a": 4.341, "c": 10.454}, "sites": [["Sr", "2g", 0, 0.5, 0.2437], ["Ir", "1a", 0, 0, 0], ["Pt", "1b", 0.5, 0.5, 0], ["Pt", "2g", 0, 0.5, 0.6306], ["Al", "1c", 0.5, 0.5, 0.5], ["Al", "1d", 0, 0, 0.5], ["Al", "2g", 0, 0.5, 0.878]]}}, "values": {"formation_energy_eV_per_atom": -1.013, "energy_above_hull_meV_per_atom": 14, "cohesive_energy_eV_per_atom": 5.23, "band_gap_eV": 0.0, "states_at_fermi_level_per_eV_per_atom": 0.39, "unenhanced_sommerfeld_coefficient_mJ_per_K2_per_mol_of_atoms": 0.91, "density_g_per_cm3": 9.08, "volume_Å3_per_atom": 19.39, "magnetic_order": "none", "formation_energy_with_spin_orbit_eV_per_atom": -0.994, "band_gap_with_spin_orbit_eV": 0.0, "states_at_fermi_level_with_spin_orbit_per_eV_per_atom": 0.39, "dimensions_of_bonding": 3, "is_polar": false, "nearest_neighbours_Å": {"Ir–Al": 2.5, "Pt–Al": 2.5, "Sr–Al": 3.31}, "neighbours": {"Sr": "8 Al (4 at 3.31 and 4 at 3.43 Å), 6 Pt (4 at 3.32 and 2 at 3.33 Å) and 2 Ir at 3.33 Å", "Ir": "4 Al at 2.50 Å, 4 Pt at 3.05 Å and 4 Sr at 3.33 Å [distorted cuboctahedron]", "Pt1": "4 Al at 2.50 Å, 4 Ir at 3.05 Å and 4 Sr at 3.33 Å [distorted cuboctahedron]", "Pt2": "5 Al (4 at 2.55 and 1 at 2.59 Å) and 4 Sr at 3.32 Å", "Al1 and Al2": "4 Pt at 2.55 Å, 4 Al at 3.05 Å and 4 Sr at 3.43 Å [distorted cuboctahedron]", "Al3": "2 Ir at 2.50 Å, 3 Pt (2 at 2.50 and 1 at 2.59 Å) and 4 Sr at 3.31 Å"}, "lowest_mixture_of_other_formulas": [{"formula": "SrPt2Al2", "space_group": "I4/mmm", "share_of_atoms": 0.5, "formation_energy_eV_per_atom": -1.071, "structure_is_from": "OQMD"}, {"formula": "SrPtAl", "space_group": "P4/nmm", "share_of_atoms": 0.3, "formation_energy_eV_per_atom": -0.947, "structure_is_from": "Alexandria"}, {"formula": "IrAl", "space_group": "Pm-3m", "share_of_atoms": 0.2, "formation_energy_eV_per_atom": -1.037, "structure_is_from": "the Materials Project"}], "energy_above_that_mixture_meV_per_atom": 14}, "notes_on_the_results": {"notes": ["No lower state came from starting with parallel spins."]}, "run_times": {"relaxation_and_ground_state": ["The learned potential PET-MAD, first guess at the structure, which DFT may not use (10 atoms): 18 s on 4 vCPUs (Intel Xeon).", "Our DFT code, r²SCAN single point, 5 runs (10 atoms): from 17 s (192 k-points, light settings) to 35 s (432 k-points) on 4 vCPUs (Intel Xeon), summing to 2.3 min.", "Our DFT code, r²SCAN relaxation (10 atoms, 196 k-points, 5 steps): 39 s on 4 vCPUs (Intel Xeon).", "Our DFT code, r²SCAN relaxation (10 atoms, 432 k-points, 5 steps): 21 s on 16 vCPUs (Intel Xeon).", "Our DFT code, r²SCAN single point with band energies (10 atoms, 256 k-points, bands at 115 k-points): 23 s on 16 vCPUs (Intel Xeon).", "Our DFT code, r²SCAN single point with density of states (10 atoms, 147 k-points, 1,176-point k-mesh for the density of states): 11 s on 16 vCPUs (Intel Xeon).", "Our DFT code, r²SCAN+SOC single point with density of states (10 atoms, 147 k-points, 1,176-point k-mesh for the density of states): 54 s on 16 vCPUs (Intel Xeon).", "Together these used 42 vCPU-minutes."]}}